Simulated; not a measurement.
{"material": "amorphous SiO₂/largely crystalline HfO₂ with an oxide layer of 75% Li and 25% Na", "family": "dipole layers between amorphous silica and largely crystalline hafnia", "design": {"dopant": "Li", "codopant": "Na", "share": 25}, "added_cations_1e14_per_cm2": {"Li": 5.44, "Na": 1.81}, "method": "Learned potentials made this structure. NEP89 quenched the two films, and PET-MAD relaxed them, and then, with every mass set to 25 u, melted the middle of the stack at 5000 K, held it at 3200 K for 4.5 ps, cooled it to 1400 K in 9 ps and then to 100 K, and relaxed it. r²SCAN at 500 eV (PAW, Γ point, dipole correction) then relaxed it for up to 12 steps, towards 0.12 eV/Å. Atoms tagged 0 stayed where the potentials put them, and those tagged 2 moved as one body. The undoped stacks' and crystalline oxides' values were calculated beforehand in the DFT code, with the same PAW files. A threshold shift is the vacuum step of a blank, which is the same stack with a layer of HfO₂, less this stack's.", "check_against_measurements": "This method missed its check: for six elements, differences between mean shifts were 0.32 V off, where 0.25 was allowed and predicting no change gives 0.44. That supports a large change's direction, and not its size. The other quantities are unchecked. No measured shift was compared for Li. No measured shift was compared for Na.", "limits": "There is no silicon channel, gate metal or fixed charge, and the layer was put at the interface by hand. The potentials have no explicit long-range electrostatics. PET-MAD's energies favour large dipoles more than r²SCAN's do, so it probably exaggerates differences between layers. The slab's free faces can set its gap. The melt's height is fixed by an assumed volume for each oxide, which the added thickness mostly repeats.", "note": "This is one small glass. Its step scatters from glass to glass by 0.6 to 1.2 V, depending on the layer, so only the mean of many is a prediction. A state's shares are as the DFT code divides it among the atoms, and another division would give other shares.", "zero_of_the_shifts": "The blank only adds HfO₂ to HfO₂, which should shift nothing, yet its vacuum step lies 0.26 ± 0.05 V from that of the stack with no layer, for an unknown cause. So the zero of these shifts is unsure by about that much, and those from the blank were mostly more negative than the measured ones.", "threshold_shift_of_all_cells_V": {"mean": -1.028, "standard_error": 0.078, "cells": 127, "mean_from_the_stack_with_no_layer": -0.762}, "r2SCAN": {"vacuum_step_hafnia_less_silica_eV": -0.512, "slab_gap_eV": 4.269, "highest_filled_state_shares": {"O": 0.95, "Si": 0.0, "Hf": 0.05, "Li": 0.0, "Na": 0.0}, "lowest_empty_state_shares": {"O": 0.39, "Si": 0.0, "Hf": 0.6, "Li": 0.01, "Na": 0.0}, "threshold_shift_V": -1.132, "largest_force_left_eV_per_angstrom": 0.203, "dopants": {"Li": {"effective_coordination_number": 3.12, "oxygen_bond_angstrom": 1.951, "share_of_its_oxygens_on_Si": 0.32, "share_of_its_oxygens_on_Hf": 0.84}, "Na": {"effective_coordination_number": 3.97, "oxygen_bond_angstrom": 2.427, "share_of_its_oxygens_on_Si": 0.44, "share_of_its_oxygens_on_Hf": 0.78}}, "Si_O_Si_bridges": 44, "oxygens_on_one_Si": 8, "O_O_bonds": 0}, "structure_from_the_learned_potentials": {"cell_angstrom": [10.5, 10.5, 27.0], "elements": "O Si Si O O Si Si O O Si O O Si O O O O O Si O O O O O O O O O Si O O Si O O O Si Si O O O Si O O O Si O O Si O O Si Si Si O Si O O O O Si O O Si Si Si O Si Si O O O O O O Hf O Hf Hf O O O O Hf Hf O Hf O O O O O O Hf Hf O O Hf Hf O O Hf O O Hf Hf O O O O Hf Hf O O Hf O O Hf O O O O O Hf O O Hf O Hf O Hf O O O O Hf O O O Hf O O O O Hf Li Na Li Li O Li Li O O O Li Na", "tags": "011101000001011010001111010101010000000011110111101000111001010111011001112211222121221112221211221122122221111211211122121212111222221211221121111111111111", "positions_angstrom": [[0.079, 10.281, 7.374], [8.885, 4.649, 15.243], [7.071, 5.737, 10.283], [0.998, 3.658, 9.536], [1.404, 2.57, 7.17], [6.933, 3.318, 8.776], [5.028, 10.358, 6.738], [2.867, 2.865, 5.06], [10.083, 4.404, 7.393], [9.795, 4.608, 5.782], [2.537, 8.238, 8.142], [8.412, 3.078, 9.392], [1.362, 2.436, 5.548], [9.061, 8.563, 11.352], [5.062, 0.397, 10.88], [9.0, 10.304, 5.214], [7.941, 6.906, 9.624], [5.268, 10.115, 8.317], [1.043, 3.939, 7.97], [8.203, 4.44, 5.431], [8.766, 9.103, 8.74], [5.749, 6.399, 11.094], [10.027, 2.76, 11.523], [0.74, 9.022, 9.972], [4.459, 1.349, 6.434], [0.265, 10.151, 12.585], [0.972, 0.906, 5.158], [4.294, 8.363, 10.136], [0.024, 10.211, 5.736], [1.03, 4.933, 11.86], [4.045, 9.175, 6.205], [5.98, 1.766, 11.109], [6.815, 3.069, 7.214], [0.403, 8.743, 5.215], [2.076, 5.134, 7.575], [9.358, 0.05, 8.426], [3.682, 5.298, 7.797], [0.218, 3.483, 5.021], [10.279, 6.094, 5.332], [7.656, 1.917, 5.095], [4.271, 6.78, 10.498], [9.781, 8.853, 15.966], [7.781, 5.107, 11.55], [2.192, 2.58, 11.698], [0.621, 7.326, 5.955], [3.961, 5.662, 9.36], [5.431, 2.548, 12.35], [5.287, 9.643, 9.875], [6.734, 9.127, 10.342], [2.228, 7.192, 5.744], [0.139, 8.931, 11.535], [4.264, 2.882, 5.906], [7.805, 0.562, 5.96], [8.265, 0.832, 7.505], [8.93, 2.081, 10.554], [5.895, 2.425, 9.617], [6.572, 4.866, 9.042], [6.435, 10.212, 5.956], [4.238, 3.925, 7.163], [1.53, 6.378, 11.388], [4.31, 6.599, 7.043], [1.226, 6.568, 9.81], [3.308, 7.849, 6.753], [1.0, 3.434, 11.147], [1.114, 7.868, 8.83], [9.669, 0.851, 9.778], [7.058, 3.302, 5.643], [8.132, 8.437, 10.04], [3.158, 6.468, 11.649], [5.545, 3.432, 5.026], [0.199, 7.421, 7.54], [7.631, 1.535, 11.392], [7.021, 7.274, 18.138], [6.601, 3.174, 17.611], [4.184, 3.564, 20.453], [0.302, 3.566, 21.927], [5.383, 8.581, 17.785], [10.176, 10.324, 14.66], [5.6, 5.318, 19.97], [3.07, 5.313, 20.165], [2.744, 0.062, 21.976], [2.789, 1.49, 16.919], [6.848, 1.813, 21.553], [0.001, 5.181, 17.662], [8.321, 5.314, 20.165], [6.849, 8.812, 21.553], [3.417, 4.232, 15.668], [1.658, 6.408, 17.192], [5.634, 4.998, 13.938], [7.993, 7.062, 21.977], [5.553, 3.566, 21.925], [5.597, 1.816, 19.968], [3.319, 5.247, 17.429], [1.599, 8.811, 21.555], [5.196, 1.857, 15.832], [9.24, 3.763, 18.415], [1.598, 5.312, 21.556], [4.185, 7.064, 20.454], [1.715, 9.729, 14.939], [6.651, 7.949, 13.693], [1.598, 1.813, 21.553], [0.303, 0.066, 21.926], [4.83, 10.489, 13.876], [9.436, 3.564, 20.453], [9.435, 7.065, 20.453], [0.302, 7.068, 21.929], [0.348, 1.817, 19.97], [2.712, 1.818, 14.264], [9.151, 10.494, 18.355], [5.727, 3.8, 15.533], [7.089, 5.206, 18.121], [3.071, 8.812, 20.165], [0.157, 1.586, 15.315], [7.021, 6.098, 13.173], [7.994, 0.062, 21.976], [9.752, 7.074, 18.353], [6.4, 9.598, 14.69], [4.046, 3.565, 18.407], [2.743, 7.06, 21.978], [3.07, 1.815, 20.164], [8.116, 0.122, 14.289], [8.32, 8.814, 20.165], [3.387, 0.162, 15.325], [2.744, 3.563, 21.979], [10.464, 4.348, 15.615], [9.434, 0.064, 20.452], [4.622, 10.467, 18.346], [4.938, 1.892, 17.803], [6.992, 9.409, 16.694], [4.184, 0.064, 20.452], [5.552, 0.068, 21.926], [0.35, 5.318, 19.971], [8.321, 1.815, 20.163], [5.552, 7.067, 21.929], [8.687, 8.751, 17.612], [0.349, 8.817, 19.969], [4.582, 9.053, 15.995], [5.507, 5.333, 16.84], [6.849, 5.312, 21.555], [5.599, 8.817, 19.97], [4.121, 7.062, 18.31], [8.489, 5.441, 16.646], [7.994, 3.562, 21.978], [1.732, 2.822, 15.733], [4.095, 1.396, 12.865], [3.778, 4.082, 12.67], [1.728, 2.117, 18.575], [8.462, 1.977, 18.082], [8.729, 5.754, 14.085], [7.713, 1.917, 13.613], [1.524, 1.25, 12.766], [0.861, 7.605, 12.219], [7.765, 3.484, 14.983], [1.586, 3.852, 17.62], [1.184, 7.895, 18.406], [1.262, 7.529, 15.181]]}, "structure_after_r2SCAN": {"cell_angstrom": [10.5, 10.5, 27.0], "elements": "O Si Si O O Si Si O O Si O O Si O O O O O Si O O O O O O O O O Si O O Si O O O Si Si O O O Si O O O Si O O Si O O Si Si Si O Si O O O O Si O O Si Si Si O Si Si O O O O O O Hf O Hf Hf O O O O Hf Hf O Hf O O O O O O Hf Hf O O Hf Hf O O Hf O O Hf Hf O O O O Hf Hf O O Hf O O Hf O O O O O Hf O O Hf O Hf O Hf O O O O Hf O O O Hf O O O O Hf Li Na Li Li O Li Li O O O Li Na", "tags": "011101000001011010001111010101010000000011110111101000111001010111011001112211222121221112221211221122122221111211211122121212111222221211221121111111111111", "positions_angstrom": [[0.079, 10.281, 7.374], [9.326, 3.552, 14.9], [7.027, 5.752, 10.223], [1.013, 3.589, 9.527], [1.404, 2.57, 7.17], [6.892, 3.303, 8.8], [5.028, 10.358, 6.738], [2.867, 2.865, 5.06], [10.083, 4.404, 7.393], [9.795, 4.608, 5.782], [2.537, 8.238, 8.142], [8.383, 2.996, 9.346], [1.362, 2.436, 5.548], [9.021, 8.528, 11.273], [5.012, 0.364, 10.839], [9.0, 10.304, 5.214], [7.82, 6.939, 9.507], [5.268, 10.115, 8.317], [1.043, 3.939, 7.97], [8.203, 4.44, 5.431], [8.744, 9.11, 8.702], [5.732, 6.308, 11.07], [10.001, 2.734, 11.5], [0.747, 8.924, 9.946], [4.459, 1.349, 6.434], [0.378, 9.91, 12.531], [0.972, 0.906, 5.158], [4.311, 8.304, 10.089], [0.024, 10.211, 5.736], [1.136, 4.805, 11.844], [4.045, 9.175, 6.205], [6.032, 1.626, 11.203], [6.815, 3.069, 7.214], [0.403, 8.743, 5.215], [2.076, 5.134, 7.575], [9.358, 0.05, 8.426], [3.682, 5.298, 7.797], [0.218, 3.483, 5.021], [10.279, 6.094, 5.332], [7.656, 1.917, 5.095], [4.278, 6.731, 10.51], [9.915, 7.663, 15.527], [7.923, 5.028, 11.312], [2.151, 2.402, 11.696], [0.621, 7.326, 5.955], [3.933, 5.628, 9.36], [5.537, 2.007, 12.671], [5.267, 9.594, 9.852], [6.73, 9.175, 10.332], [2.228, 7.192, 5.744], [0.108, 8.757, 11.463], [4.264, 2.882, 5.906], [7.805, 0.562, 5.96], [8.265, 0.832, 7.505], [8.942, 2.046, 10.512], [5.892, 2.516, 9.83], [6.547, 4.855, 8.984], [6.435, 10.212, 5.956], [4.238, 3.925, 7.163], [1.536, 6.26, 11.324], [4.31, 6.599, 7.043], [1.238, 6.462, 9.746], [3.308, 7.849, 6.753], [1.012, 3.32, 11.138], [1.135, 7.795, 8.814], [9.73, 0.834, 9.766], [7.058, 3.302, 5.643], [8.084, 8.431, 9.98], [3.123, 6.501, 11.626], [5.545, 3.432, 5.026], [0.199, 7.421, 7.54], [7.683, 1.392, 11.349], [7.353, 6.109, 17.598], [6.972, 2.078, 17.036], [4.631, 2.316, 20.023], [0.749, 2.319, 21.498], [5.705, 7.435, 17.373], [10.478, 9.357, 14.595], [6.047, 4.071, 19.54], [3.517, 4.066, 19.735], [3.191, -1.185, 21.546], [3.311, 0.303, 16.459], [7.295, 0.565, 21.124], [0.417, 3.958, 17.341], [8.768, 4.066, 19.736], [7.296, 7.565, 21.124], [3.834, 3.004, 15.19], [2.053, 5.182, 16.734], [6.123, 4.317, 13.747], [8.44, 5.815, 21.548], [6.0, 2.319, 21.496], [6.044, 0.569, 19.538], [3.734, 4.053, 17.0], [2.046, 7.564, 21.125], [5.79, 0.551, 15.332], [9.89, 2.39, 17.999], [2.046, 4.065, 21.126], [4.632, 5.816, 20.025], [1.874, 8.486, 14.614], [7.191, 7.27, 13.688], [2.046, 0.565, 21.124], [0.75, -1.181, 21.497], [5.015, 9.357, 13.441], [9.883, 2.316, 20.024], [9.882, 5.818, 20.024], [0.749, 5.821, 21.5], [0.795, 0.57, 19.54], [2.844, 0.622, 13.86], [9.665, 9.226, 17.931], [6.08, 2.662, 14.906], [7.289, 4.026, 17.654], [3.518, 7.565, 19.736], [0.516, 0.404, 15.621], [7.566, 5.453, 13.226], [8.441, -1.185, 21.546], [10.152, 5.875, 17.921], [6.688, 8.957, 14.544], [4.52, 2.346, 17.96], [3.19, 5.813, 21.548], [3.517, 0.568, 19.735], [8.48, -0.659, 14.164], [8.767, 7.567, 19.736], [3.569, -1.088, 14.866], [3.192, 2.315, 21.549], [10.892, 3.143, 15.191], [9.881, -1.183, 20.022], [4.989, 9.288, 17.967], [5.399, 0.678, 17.312], [7.288, 8.463, 16.488], [4.631, -1.183, 20.023], [5.999, -1.18, 21.496], [0.797, 4.071, 19.541], [8.768, 0.567, 19.734], [5.999, 5.819, 21.499], [8.983, 7.534, 17.246], [0.796, 7.569, 19.54], [4.866, 8.007, 15.644], [5.817, 4.177, 16.33], [7.296, 4.065, 21.125], [6.046, 7.569, 19.541], [4.524, 5.826, 17.899], [8.907, 4.145, 16.377], [8.442, 2.315, 21.548], [2.099, 1.667, 15.428], [4.414, 0.469, 12.787], [3.81, 3.585, 12.819], [2.166, 0.852, 18.17], [9.428, 0.614, 17.5], [9.306, 4.868, 13.948], [8.402, 0.974, 13.305], [1.742, 0.754, 12.349], [0.676, 7.363, 12.127], [8.178, 2.504, 14.422], [2.077, 2.671, 17.25], [1.543, 6.708, 17.912], [1.026, 6.242, 14.727]]}, "run_times": ["melt and quench of 2 cells with the learned potential PET-MAD, 64 runs (156 atoms): 2,222 to 4,991 s each on 4 vCPUs (AMD EPYC, Intel Xeon).", "r²SCAN relaxation, 127 runs (156 atoms): 95 to 758 s each on 16 vCPUs (AMD EPYC, Intel Xeon).", "HSE06 single point, 4 runs (156 atoms): 324 to 595 s each on 16 vCPUs (AMD EPYC, Intel Xeon)."]}